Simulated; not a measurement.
{"formula": "CsNbB2O6", "space_group": "Pmn2_1", "property": "the gap in a hybrid made for molecules, with unscreened exchange at long range", "method": {"name": "a long-range corrected hybrid, starting from the crystal as relaxed in r²SCAN", "program": "dft", "settings": {"hybrid": "LC-wPBE"}, "run_in": "LC-ωPBE", "as_run": ["The DFT code calculated the crystal as relaxed in r²SCAN, with no atom moved, in LC-ωPBE, which has no exact exchange at short range and 100% at long range, on PBE."], "in_general": "CAM-B3LYP (Yanai et al., 2004) and LC-ωPBE (Vydrov and Scuseria, 2006) lack a crystal's screening. Spin–orbit coupling and zero-point motion are left out. Allowing for those, in our tests CAM-B3LYP's gaps were 1 to 3 eV too wide in semiconductors and main-group oxides, and LC-ωPBE's 4 to 5, reaching 5 and 7 with partly filled d shells. CAM-B3LYP was within about 1 eV in alkali halides and alkaline-earth fluorides. The DFT code gives the levels and the moments. Our own scripts find the band edges, taking levels between the k-mesh's points from a like hybrid of shorter range."}, "notes": ["The DFT code calculated the crystal as relaxed in r²SCAN, with no atom moved, in LC-ωPBE, which has no exact exchange at short range and 100% at long range, on PBE."], "structure": {"cell": {"a": 7.579, "b": 3.996, "c": 9.766}, "sites": [["Cs", "2a", 0, 0.0305, 0], ["Nb", "2a", 0, 0.3859, 0.3897], ["B", "4b", 0.1632, 0.5111, 0.678], ["O", "2a", 0, 0.5346, 0.7439], ["O", "2a", 0, 0.937, 0.3889], ["O", "4b", 0.1765, 0.4408, 0.5429], ["O", "4b", 0.191, 0.4346, 0.2551]], "relaxed_in": "r²SCAN", "starting_structure": "a measured one from the Crystallography Open Database"}, "values": {"band_gap_by_LC-ωPBE_in_eV": 10.35}, "notes_on_the_results": {"notes": ["Band gap (LC-ωPBE): 10.35 eV, indirect, from the zone-boundary point k = (0, 0.5, 0) to Γ. The least direct gap is 10.64 eV, at Γ. r²SCAN's own gap is 3.81 eV, and its least direct gap is 4.00 eV. Here k is in the reciprocal axes of the conventional cell."]}, "run_times": {"this_calculation": ["LC-ωPBE single point (20 atoms, 20 k-points): 33 s on 16 vCPUs (AMD EPYC).", "The DFT code, double-range-separated hybrid single point with band energies (20 atoms, 20 k-points, bands at 7 k-points): 99 s on 16 vCPUs (Intel Xeon).", "Together these used 35 vCPU-minutes."]}}